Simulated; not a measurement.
{"formula": "Ba2Cu2ThSe5", "space_group": "C2/m", "property": "lattice thermal conductivity", "of": {"temperature_K": 600}, "method": {"name": "the phonons' Boltzmann equation with three-phonon, four-phonon and isotope scattering, and wave-like tunnelling between branches, on forces from r²SCAN+rVV10", "program": "The DFT code, phono3py 4.13 and FourPhonon 1.3, with our own scripts for the force constants", "known_error": "In our tests near 300 K, some in PBEsol, crystals that were too anharmonic for this method or had imaginary modes came out at 0.3 to 4 times the measured value."}, "notes": ["The crystal is taken as perfectly ordered, and any mixing of its elements on one kind of site, as in a solid solution, would usually lower the conductivity, and greatly if their masses differ widely.", "An element's sites are numbered in the order in which the structure lists them.", "Wavevectors q are in the reciprocal axes of the conventional cell.", "The vibrations are calculated without spin–orbit coupling, which can shift them with such heavy atoms.", "The remaining notes are on the crystal's structure and ground state.", "r²SCAN+rVV10 puts Cu's and Ag's filled d levels too high, so such a compound's gap is typically 0.6 to 1.1 eV too narrow, and can close."], "caution": "Some of these results are doubtful; see the notes after them.", "values": {"conductivity_W_per_m_K": null}, "structure": {"cell": {"a": 14.08, "b": 4.255, "c": 9.734, "beta": 115.63}, "sites": [["Ba", "4i", 0.1753, 0, 0.6928], ["Cu", "4i", 0.4482, 0, 0.7084], ["Th", "2a", 0, 0, 0], ["Se", "2d", 0, 0.5, 0.5], ["Se", "4i", 0.149, 0, 0.3165], ["Se", "4i", 0.3807, 0, 0.0652]], "relaxed_in": "r²SCAN+rVV10", "starting_structure": "a calculated one from the Open Quantum Materials Database"}, "ground_state": {"method": "r²SCAN+rVV10", "program": "dft", "energy_above_hull_meV_per_atom": 0, "magnetic_order": "none"}, "notes_on_the_results": {"notes": ["The conductivity isn't settled, since in displacements as large as thermal motion's at 600 K the cubic forces are 31.4% of the harmonic ones, and we trust force constants of the lattice at rest only up to 30%. Its phonons' widths are on average 6.6% of their frequencies. The fitted force constants give no imaginary phonon.", "The solution itself came to 0.94 W/(m K), as a mean over directions. That and the figures below may be far off, and count as no values. In our tests, crystals that were too anharmonic mostly came out at 0.4 to 0.9 times their measured conductivities, but CuI at 4 times. The force constants were fitted to the forces in 142 randomly displaced supercells, with Born charges found by perturbation theory with r²SCAN.", "By direction, the solution came to 0.78 W/(m K) along a, 1.27 along b and 0.78 along c.", "The heat capacity is 1.56 MJ/(m³ K). In displacements as large as classical thermal motion's, the cubic forces are 31% of the harmonic ones. The strongest bonds set that figure, which says little of a loosely held atom. Over all the modes, most of which carry little heat, the phonons' widths are on average 6.6% of their frequencies, and would be 4.1% without four-phonon scattering. Four-phonon collisions make 16% of the scattering of those that carry the heat.", "Half of the heat is carried by phonons below 35 cm⁻¹, and nine tenths below 68, in a spectrum that reaches 219. Half is carried by free paths of over 14 nm, in modes that hold 1.0% of the heat capacity. Half is carried by phonons that are faster than 1.8 km/s, and half by those that live longer than 6.6 ps. These medians follow whichever modes still carry the heat, so more scattering can raise them.", "By frequency, 20% of the heat is carried below 20 cm⁻¹, and from there, in steps of 10 cm⁻¹, the shares are 20, 19, 17, 10, 6, 3 and 2%, with 5% above 90. By branch, counted from the lowest at each wavevector, the first 6 carry 30, 24, 25, 5, 4 and 3%, and the other 24 together 10%.", "These are the 8 modes with the largest shares of the heat on this mesh of 910 wavevectors, each with its number of equivalent wavevectors, its frequency, speed and lifetime, and their joint share: branch 3 at q = (1/5, 0, 0), ×2, 18 cm⁻¹, 3.3 km/s, 28 ps, 2.2%; branch 3 at q = (0, 1/13, 0), ×2, 24 cm⁻¹, 3.9 km/s, 14 ps, 2.0%; branch 3 at q = (1/5, 0, −1/7), ×2, 21 cm⁻¹, 3.7 km/s, 17 ps, 1.8%; branch 3 at q = (0, 1/13, 1/7), ×4, 29 cm⁻¹, 3.5 km/s, 10 ps, 1.7%; branch 3 at q = (0, 0, 1/7), ×2, 19 cm⁻¹, 3.6 km/s, 17 ps, 1.6%; branch 3 at q = (1/5, 1/13, 0), ×4, 31 cm⁻¹, 3.7 km/s, 7.8 ps, 1.5%; branch 3 at q = (1/5, 1/13, −1/7), ×4, 31 cm⁻¹, 3.6 km/s, 7.9 ps, 1.4%; branch 1 at q = (1/5, 0, −1/7), ×2, 10 cm⁻¹, 2.0 km/s, 45 ps, 1.3%. The modes nearest Γ also stand for the longer waves that the mesh misses, so their shares, and those of the lowest frequencies, depend on the mesh. The four-phonon rates are sampled at random, so the lifetime and share of a mode that is scattered mostly that way can be far off.", "It would be 17% higher without four-phonon scattering, the same with one isotope of each element, and the same by relaxation times, which treat every collision as resisting the flow. Tunnelling between modes gives 17% of it, or 0.16 W/(m K), which is left out of the shares of the heat above. Our own correction for the longest sound waves, which phono3py's mesh samples poorly, gives 10% of the conductivity. In grains of 100 nm, whose walls scatter every phonon, it is 0.80 W/(m K), or 85% as much. That includes 0.16 W/(m K) of tunnelling, which was calculated again with the walls' scattering added to the modes' widths. Of the heat in those grains, tunnelling aside, half is carried below 38 cm⁻¹ and nine tenths below 73, and the lowest three branches carry 75%. With tunnelling, the conductivity within such a grain is 0.64 W/(m K) along a, 1.11 along b and 0.66 along c. Tunnelling isn't calculated again for the mean values without four-phonon scattering and with one isotope of each element, but is held at 0.16 W/(m K).", "By the fitted force constants, the lowest optical mode at Γ is 57 cm⁻¹, moving the atoms mostly along b, with 35% of its kinetic energy on Ba, 34% on Th and 30% on Se (16% on Se1 and 14% on Se3); and the lowest mode of the waves that double the cell, at the zone-boundary point q = (1, 0, 0), is 32 cm⁻¹, with 36% of its kinetic energy on Ba, 32% on Se (14% on Se3 and 12% on Se1) and 26% on Th. Under 40 cm⁻¹ the fit can be off by tens of cm⁻¹, and can hide a weak instability. A mode can be low because its atoms are heavy, so these shares needn't show which atom is held most loosely.", "At 600 K its phonons are strongly damped. Heat then also shifts their frequencies, which is left out, and can change the value by a third or more.", "A separate calculation of its harmonic spectrum, by frozen waves, found no imaginary mode at its own wavevectors."]}, "run_times": {"this_property": ["Drawing of randomly displaced supercells: 2 s on 4 vCPUs (AMD EPYC).", "r²SCAN+rVV10 single point, 146 runs: from 6 s (30 atoms, 8 k-points) to 46 s (50 atoms, 24 k-points) on 16 vCPUs, summing to 37 min.", "r²SCAN DFPT permittivity and Born charges with their ground state (10 atoms, 108 k-points, further k-points of its own for the field's response): 61 s on 16 vCPUs (AMD EPYC).", "phono3py and FourPhonon, phonon Boltzmann transport with three-phonon scattering and randomly sampled four-phonon processes, after a fit of force constants to given forces (10 atoms, 910 three-phonon q-points): 5.4 min on 16 vCPUs (AMD EPYC).", "Together these used 11 vCPU-hours."]}}